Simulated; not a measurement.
{"formula": "La8Co3Ru", "space_group": "Cm", "property": "magnetic ground state among collinear orders", "method": {"name": "r²SCAN", "program": "dft", "known_error": "On metals of V to Ni other than oxides and halides in our tests, it told rightly whether a magnet has a net moment or is an antiferromagnet in 82 of 96, made strong magnets' net moments 14% too large on average, and gave moments to 13 of 22 that have no magnetic order. Its competing phases and elements may have used any of our builds. Put on one zero, their energies agreed within 0.13 meV per atom in nine of ten, but about one magnetic run in fifty ended in another state."}, "notes": ["r²SCAN puts the magnetic metals Cr, Fe and Co too low in energy beside many of their compounds, so one that has been made can seem unstable, most of all where that element is among its competing phases."], "values": {"magnetic_order": "none", "kind_of_order_is_decided_in_this_method": true, "net_moment_μB_per_formula_unit": 0.0}, "structure": {"cell": {"a": 16.787, "b": 5.504, "c": 9.004, "beta": 108.14}, "sites": [["La", "2a", 0, 0, 0], ["La", "2a", 0.1021, 0, 0.6681], ["La", "2a", 0.204, 0, 0.3554], ["La", "2a", 0.3084, 0, 0.0256], ["La", "2a", 0.4244, 0, 0.6754], ["La", "2a", 0.5336, 0, 0.3197], ["La", "2a", 0.7692, 0, 0.7073], ["La", "2a", 0.879, 0, 0.3348], ["Co", "2a", 0.0519, 0, 0.3133], ["Co", "2a", 0.2539, 0, 0.7133], ["Co", "2a", 0.3567, 0, 0.303], ["Ru", "2a", 0.9485, 0, 0.7113]], "relaxed_in": "r²SCAN", "starting_structure": "a calculated one from the Alexandria database"}, "ground_state": {"method": "r²SCAN", "program": "dft", "energy_above_hull_meV_per_atom": 145}, "notes_on_the_results": {"notes": ["No lower state came from starting with parallel spins."]}}